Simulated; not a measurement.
{"formula": "LaCo9Ge4", "space_group": "I4/mcm", "property": "magnetic ground state among collinear orders", "method": {"name": "r²SCAN", "program": "dft", "known_error": "On metals of V to Ni other than oxides and halides in our tests, it told rightly whether a magnet has a net moment or is an antiferromagnet in 82 of 96, made strong magnets' net moments 14% too large on average, and gave moments to 13 of 22 that have no magnetic order. Its competing phases and elements may have used any of our builds. Put on one zero, their energies agreed within 0.13 meV per atom in nine of ten, but about one magnetic run in fifty ended in another state."}, "notes": ["The moments are spins alone, and a site's is that within a sphere whose radius is about 0.4 of its atom's shortest bond.", "A label such as Co1 counts that element's sites, in the structure's order.", "Moments that are too large can reverse the polarisation's sign, as they do in iron.", "r²SCAN puts the magnetic metals Cr, Fe and Co too low in energy beside many of their compounds, so one that has been made can seem unstable, most of all where that element is among its competing phases.", "In our tests r²SCAN made most magnetic metals' net moments too large, a few by over half. A weak moment can be several times too large, and even a large one may not be real."], "caution": "Some of these results are doubtful; see the notes after them.", "structure": {"cell": {"a": 7.914, "c": 11.944}, "sites": [["La", "4a", 0, 0, 0.25], ["Co", "4d", 0, 0.5, 0], ["Co", "16k", 0.0624, 0.1983, 0], ["Co", "16l", 0.118, 0.618, 0.3247], ["Ge", "16l", 0.1755, 0.6755, 0.1288]], "relaxed_in": "r²SCAN", "starting_structure": "a calculated one from the Alexandria database"}, "values": {"magnetic_order": "ferromagnetic", "kind_of_order_is_decided_in_this_method": true, "net_moment_μB_per_formula_unit": 13.25, "magnetisation_T": 0.83, "site_moments_μB": {"La": -0.06, "Co1": 1.86, "Co2": 1.84, "Co3": 1.26}, "spin_polarisation_at_fermi_level_percent": -23, "list_of_orders": [{"order": "parallel spins", "energy_meV_per_magnetic_atom": 0}, {"order": "spins opposed in none of the Co2–Co2 pairs at 2.33 Å, none of the Co1–Co2 pairs at 2.44 Å, none of the Co1–Co3 pairs at 2.47 Å and all of the Co3–Co3 pairs at 2.58 Å", "energy_meV_per_magnetic_atom": 16.4}, {"order": "spins opposed in none of the Co2–Co2 pairs at 2.33 Å, half of the Co1–Co2 pairs at 2.44 Å, none of the Co1–Co3 pairs at 2.47 Å and none of the Co3–Co3 pairs at 2.58 Å", "energy_meV_per_magnetic_atom": 29}, {"order": "spins opposed in all of the Co2–Co2 pairs at 2.33 Å, none of the Co1–Co2 pairs at 2.44 Å, none of the Co1–Co3 pairs at 2.47 Å and none of the Co3–Co3 pairs at 2.58 Å", "energy_meV_per_magnetic_atom": 129}]}, "ground_state": {"method": "r²SCAN", "program": "dft", "energy_above_hull_meV_per_atom": 25}, "notes_on_the_results": {"notes": ["By their coarse meshes of k-points, the list's energies can be several meV off.", "The polarisation is averaged over about 0.1 eV, and is negative since it favours the minority spin.", "This is the lowest state found from 19 collinear starts. The list's distances and energies, per Co, are from rougher runs with fewer k-points, on the structure relaxed from parallel spins. With the two compared states relaxed and with the full k-points, the best other state (spins opposed in none of the Co2–Co2 pairs at 2.33 Å, none of Co1–Co2 at 2.44 Å, none of Co1–Co3 at 2.47 Å and half of Co3–Co3 at 2.58 Å) lies 4.2 meV per Co higher. The list leaves out further states, from +47 up."]}}